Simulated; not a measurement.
{"formula": "Tl2AgSbSe4", "space_group": "C2", "property": "electric field gradients and quadrupole couplings", "method": {"name": "r²SCAN+rVV10", "program": "dft", "known_error": "In our tests on 74 crystals, 83 quadrupole couplings of various elements lay typically 10% from the measured ones, and within 25% four times in five, though small ones can be far off."}, "notes": ["The gradients are for atoms at rest. Vzz is the tensor's principal value of largest size. A coupling is the size of eQVzz/h, for the isotope's tabulated quadrupole moment Q (Stone, IAEA, INDC(NDS)-0833, 2021). A site's number counts its element's sites in the structure's order.", "Spin–orbit coupling is left out, which can move the gradients at and beside Tl and Sb. In our tests it moved some heavy elements' by next to nothing, and Bi's in Bi₂Se₃ by over half.", "We haven't compared a gradient at Tl1 and Tl2 with measurement, so the known error doesn't cover it.", "The remaining notes are on the crystal's structure and ground state.", "r²SCAN+rVV10 puts Cu's and Ag's filled d levels too high, so such a compound's gap is typically 0.6 to 1.1 eV too narrow, and can close."], "caution": "Some of these results are doubtful; see the notes after them.", "values": {"sites": {"Tl1": {"Vzz_1e21_V_per_m2": -5.45, "asymmetry": 0.54}, "Tl2": {"Vzz_1e21_V_per_m2": 9.27, "asymmetry": 0.88}, "Ag": {"Vzz_1e21_V_per_m2": -12.0, "asymmetry": 0.8}, "Sb": {"Vzz_1e21_V_per_m2": 0.64, "asymmetry": 0.57, "Vzz_axis": "along b", "isotope": "121Sb", "quadrupole_coupling_size_MHz": 8.46, "highest_NQR_line_MHz": 2.4}, "Se1": {"Vzz_1e21_V_per_m2": 38.3, "asymmetry": 0.37}, "Se2": {"Vzz_1e21_V_per_m2": 42.3, "asymmetry": 0.18}}}, "structure": {"cell": {"a": 10.385, "b": 8.119, "c": 7.35, "beta": 130.97}, "sites": [["Tl", "2a", 0, 0, 0], ["Tl", "2b", 0, 0.1115, 0.5], ["Ag", "2a", 0, 0.406, 0], ["Sb", "2b", 0, 0.616, 0.5], ["Se", "4c", 0.1741, 0.4351, 0.4537], ["Se", "4c", 0.1948, 0.7792, 0.8812]], "relaxed_in": "r²SCAN+rVV10", "starting_structure": "a calculated one from the Alexandria database"}, "ground_state": {"method": "r²SCAN+rVV10", "program": "dft", "energy_above_hull_meV_per_atom": 41, "magnetic_order": "none"}, "notes_on_the_results": {"notes": ["By Löwdin's projections, Sb's p orbital along the axis of Vzz holds 0.87 electrons, and the two across it 0.87 each on average. These counts move charge from anions to cations, so they compare only between sites with like neighbours, and to about 0.03 electron. In our tests an imbalance of under 0.2 electron followed the gradient poorly.", "Where the asymmetry is near 1, Vzz's sign and axis say little."]}, "run_times": {"this_property": ["r²SCAN+rVV10 single point with electric field gradients (8 atoms, 180 k-points): 86 s on 4 vCPUs (Intel Xeon).", "r²SCAN+rVV10 single point (8 atoms, 180 k-points): 87 s on 4 vCPUs (Intel Xeon).", "Together these used 12 vCPU-minutes."]}}